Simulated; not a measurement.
{"formula": "C7H13CoN12", "space_group": "P-1", "property": "refractive index and optical absorption", "method": {"name": "r²SCAN+rVV10 by independent particles, moved to HSE06's gap, without excitons, local fields, phonons or spin–orbit coupling", "program": "dft"}, "notes": ["The onsets rest on HSE06's gap, which is too narrow in such crystals, and leave out excitons, which lower a real edge and so take back much of that error, or reverse it. In our two tests, that gap lay 0.3 and 0.4 eV above the measured edge of absorption.", "Coordinates of k are in the reciprocal axes of the conventional cell.", "The remaining notes are on the crystal's structure and ground state.", "r²SCAN makes azides too stable beside N₂. So an azide can seem stable though the real one would release energy by giving off N₂.", "In a crystal of molecules, the gap in r²SCAN+rVV10 was typically 35 to 45% narrower than by G₀W₀ in our tests."], "caution": "Some of these results are doubtful; see the notes after them.", "structure": {"cell": {"a": 6.165, "b": 6.771, "c": 14.953, "alpha": 83.98, "beta": 79.12, "gamma": 85.46}, "sites": [["Co", "2i", 0.22, 0.3544, 0.2238], ["C", "2i", 0.0107, 0.0324, 0.1803], ["C", "2i", 0.084, 0.2167, 0.5479], ["C", "2i", 0.121, 0.4104, 0.6684], ["C", "2i", 0.134, 0.7084, 0.444], ["C", "2i", 0.1676, 0.097, 0.0937], ["C", "2i", 0.2137, 0.2791, 0.6048], ["C", "2i", 0.2149, 0.5765, 0.3791], ["N", "2i", 0.048, 0.7892, 0.7685], ["N", "2i", 0.091, 0.5188, 0.3229], ["N", "2i", 0.102, 0.5599, 0.1428], ["N", "2i", 0.1781, 0.5828, 0.0632], ["N", "2i", 0.2439, 0.6133, 0.9856], ["N", "2i", 0.3135, 0.1387, 0.3094], ["N", "2i", 0.3452, 0.1942, 0.1233], ["N", "2i", 0.42, 0.8275, 0.6006], ["N", "2i", 0.4255, 0.2196, 0.8752], ["N", "2i", 0.4498, 0.16, 0.3538], ["N", "2i", 0.4657, 0.3698, 0.8338], ["N", "2i", 0.4955, 0.5274, 0.7903], ["H", "2i", 0.0937, 0.9207, 0.2223], ["H", "2i", 0.0851, 0.206, 0.0503], ["H", "2i", 0.1201, 0.8284, 0.7023], ["H", "2i", 0.1361, 0.0302, 0.8338], ["H", "2i", 0.1627, 0.6984, 0.797], ["H", "2i", 0.1526, 0.1125, 0.4983], ["H", "2i", 0.2171, 0.4584, 0.7147], ["H", "2i", 0.2414, 0.7491, 0.4878], ["H", "2i", 0.2358, 0.972, 0.0545], ["H", "2i", 0.3847, 0.2249, 0.6007], ["H", "2i", 0.3844, 0.5161, 0.3703], ["H", "2i", 0.4495, 0.0854, 0.1475], ["H", "2i", 0.4405, 0.2726, 0.07]], "relaxed_in": "r²SCAN+rVV10", "starting_structure": "a measured one from the Crystallography Open Database"}, "values": {"refractive_index_at_long_wavelengths": 1.87, "electronic_permittivity": 3.49, "refractive_index_at_589_nm": 1.93, "refractive_index_at_589_nm_by_polarisation": {"at 44° from b": 1.79, "at 40° from a": 1.9, "at 18° from c": 2.08}, "birefringence_at_long_wavelengths": 0.248, "birefringence_at_589_nm": 0.294, "abbe_number": 19, "onset_of_direct_absorption_at_1_per_μm_eV": 3.62, "onset_above_band_gap_eV": 0.02, "onset_of_direct_absorption_at_10_per_μm_eV": 4.43, "direct_absorption_at_589_nm_per_μm": 0, "efficiency_of_an_ideal_solar_cell_0.5_μm_thick_by_direct_absorption_percent": 0.7}, "ground_state": {"method": "r²SCAN+rVV10", "program": "dft", "energy_above_hull_meV_per_atom": 262, "magnetic_order": "none"}, "notes_on_the_results": {"notes": ["The shift to HSE06's gap, of 1.37 eV, is probably set by d or f levels. It would then be false for the other transitions, and this spectrum far from the real one.", "Every transition is moved up by 1.37 eV, which makes the least direct gap 3.61 eV, as in HSE06. That is also its band gap, to within 0.02 eV.", "The transition across r²SCAN+rVV10's least direct gap, at the zone-boundary point k = (0.5, 0.5, 0.5), is weak: its Kane energy 2|p|²/m is 0.02 eV, as a mean over polarisations. The first transition at that point whose mean Kane energy is 1 eV or more lies 0.87 eV higher.", "Some polarisation reaches 1 per μm at 3.61 eV, and each has done so by 4.05 eV. But they don't all reach it at once until 4.21 eV.", "Up to 11 eV, the mean ε₂, smoothed by 0.1 eV, has 6 peaks, of which the lowest in energy and the most prominent are 5.6 at 4.6 eV, 2.4 at 5.0 eV, 7.3 at 7.0 eV and 3.5 at 8.0 eV.", "If this gap lies between the filled and the empty d levels of Co, HSE06 may overstate it, since in pyrite it sets such levels over 1 eV farther apart than GW does (Zhang and Jiang, 2021, Front. Chem. 9, 747972). The onsets would then be too high, and the index too low."], "on_the_method": {"known_error": "In our test on pyrite, in which so large a shift was set by d levels, this method put the edge of absorption over 1 eV too high."}}, "run_times": {"this_property": ["HSE06 single point with band energies (66 atoms, 16 k-points, bands at 6 k-points): 81 s on 32 vCPUs (Intel Xeon).", "r²SCAN+rVV10 single point with independent-particle optics (66 atoms, 32 k-points, 280 bands, k·p interpolation between the k-points): 25 s on 16 vCPUs (AMD EPYC).", "r²SCAN+rVV10 single point with independent-particle optics (66 atoms, 32 k-points, 1 k-point for the optics, 94 empty bands): 73 s on 16 vCPUs (Intel Xeon).", "Together these used 69 vCPU-minutes."]}}